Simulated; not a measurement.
{"formula": "MgSn2F6", "space_group": "P2_1/c", "property": "electronic permittivity and Born charges", "method": {"name": "HSE06 perturbation theory, with the ions held, on the structure from r²SCAN", "program": "dft", "known_error": "In our tests of HSE06 on 19 crystals without moments, the electronic permittivity was typically 2% from the measured one, and at worst 35% too low."}, "notes": ["The indices and the reflectance, at normal incidence, hold well below the gap and above the vibrations, and the polarisability is by Clausius and Mossotti's relation. A single permittivity is a mean over directions, and the single index and the reflectance follow from the mean electronic permittivity. The principal indices are listed lowest first, and the birefringence is their spread.", "Tensors have x along a and y in the plane of a and b, and a Born tensor is that of the atom at its site's listed position, with a row for each direction of the field. An element's sites are numbered in the structure's order.", "The structure's stability wasn't tested in HSE06.", "The values leave out spin–orbit coupling.", "The remaining notes are on the crystal's structure and ground state.", "The gap of a halide in r²SCAN is typically 25 to 35% too narrow, by our tests."], "values": {"electronic_permittivity": 2.38, "refractive_index": 1.54, "principal_refractive_indices": [1.53, 1.533, 1.565], "birefringence": 0.035, "reflectance_below_the_gap": 0.046, "electronic_polarisability_Å3_per_formula_unit": 12.6, "electronic_permittivity_tensor": [[2.34, 0, 0.02], [0, 2.35, 0], [0.02, 0, 2.45]], "born_charges_e": [{"site": "Mg", "mean": 2.14, "tensor": [[2.33, -0.11, 0.18], [-0.05, 2.02, 0.31], [-0.07, -0.16, 2.05]]}, {"site": "Sn", "mean": 2.5, "tensor": [[2.32, 0.05, 0.02], [0.06, 2.57, -0.02], [0.04, -0.03, 2.62]]}, {"site": "F1", "mean": -1.18, "tensor": [[-0.83, -0.26, 0.01], [-0.24, -1.96, -0.16], [0.03, -0.25, -0.76]]}, {"site": "F2", "mean": -1.17, "tensor": [[-1.46, 0.23, -0.77], [0.17, -0.88, 0.15], [-0.69, 0.14, -1.17]]}, {"site": "F3", "mean": -1.21, "tensor": [[-1.19, 0.07, 0.65], [-0.02, -0.74, 0.05], [0.66, -0.07, -1.72]]}]}, "structure": {"cell": {"a": 5.533, "b": 7.756, "c": 9.393, "beta": 124.01}, "sites": [["Mg", "2a", 0, 0, 0], ["Sn", "4e", 0.2648, 0.1197, 0.7411], ["F", "4e", 0.1799, 0.1169, 0.2239], ["F", "4e", 0.2978, 0.6848, 0.6088], ["F", "4e", 0.2715, 0.1313, 0.9657]], "relaxed_in": "r²SCAN", "starting_structure": "a calculated one from the Alexandria database"}, "ground_state": {"method": "r²SCAN", "program": "dft", "energy_above_hull_meV_per_atom": 27, "magnetic_order": "none"}, "notes_on_the_results": {"notes": ["The remaining notes are on the crystal's structure and ground state.", "An estimate puts this formula's other structure higher. It rests on a stored DFT result in the DFT code's r²SCAN+rVV10, shifted by a fit to the scale of the DFT code's r²SCAN. Only the shift depends on a structure that a learned potential relaxed."]}, "run_times": {"this_property": ["HSE06 single point (18 atoms, 8 k-points): 13 s on 16 vCPUs (AMD EPYC).", "HSE06 DFPT permittivity and Born charges with their ground state (18 atoms, 8 k-points, further k-points of its own for the field's response): 67 s on 16 vCPUs (AMD EPYC).", "Together these used 21 vCPU-minutes."]}}